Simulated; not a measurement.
{"title": "On amorphous Al₂O₃ with 7.2 F per nm², one Al atom takes 2 I in exchange for the surface's halide", "sort": "ligand exchange", "process": "A model of a step in thermal atomic layer etching. Materials and reagents are varied systematically, so this pair needn't be a known or workable etch.", "surface": "amorphous Al₂O₃ with 7.2 F per nm². The reacting atom is one of the top Al atoms, chosen for its bonds to F. It starts with 2 O and 2 F as neighbours, of which 1 F is terminal.", "notation": "Each energy is that of its equation's right side less the left, so it's negative where energy is released. What isn't in square brackets is a gas.", "series": [{"series": "On fluorides and fluorinated surfaces, a metal atom takes 2 I in exchange for the surface's halide", "what_changes": "the surface", "here": "amorphous Al₂O₃ with 7.2 F per nm²"}, {"series": "On surfaces of Al₂O₃ that end in a halide, a metal atom takes 2 I in exchange for the surface's halide", "what_changes": "the face or the site", "here": "amorphous Al₂O₃ with 7.2 F per nm²"}, {"series": "On amorphous Al₂O₃ with 7.2 F per nm², one Al atom takes 2 of an anionic ligand in exchange for the surface's halide", "what_changes": "the ligand", "here": "I"}, {"series": "On amorphous Al₂O₃ with 7.2 F per nm², one Al atom takes one I after another", "what_changes": "their number", "here": 2}], "method": {"slab": "The slab was cut from a glass that the learned potential PET-MAD-S 1.6 quenched from the melt, and that r²SCAN+rVV10 relaxed to zero stress. Its lower part is held, and carries three split water molecules. That potential placed the water, and annealed the slab, and r²SCAN+rVV10 then chose among several forms. The top's F atoms took the places of the hydroxyls from four split water molecules. A search with that potential then led to a lower form of its top, which DFT confirmed and relaxed. For this record DFT relaxed all but the 52 held atoms of the slab's 103 (Al₃₆H₆O₅₃F₈), in a periodic cell of 10.36 by 10.70 Å at 90° (1.11 nm²) that is 30 Å high.", "dft": "Plane-wave PAW DFT in our DFT code, with a cutoff of 570 eV (around which the plane waves fade out), the Γ point alone, Gaussian smearing of 0.02 eV and a dipole correction. Each gas is one molecule in a box, at the same cutoff. Structures were converged on r²SCAN+rVV10's own forces, to 0.03 eV/Å unless a doubt says otherwise, by our optimiser, in which a learned potential only chooses the next point. Each energy is then a single point with a search for lower electronic states, magnetic ones included. The values in HSE06-D3(BJ), rev-vdW-DF2, RPBE and ωB97M-V are such single points on r²SCAN+rVV10's structures, and not those methods' own minima or saddles. RPBE has no dispersion term, so can put a state that dispersion binds, as it does a large adsorbed molecule, far too high.", "search": "Each changed surface was searched with the potential PET-MAD-S 1.6, learned from r²SCAN without spin, with D3(BJ) added, in 144 to 576 relaxations from random starts, short hot dynamics, ligands placed anew and hops of anions. Only forms in which every ligand is whole and bonded to the reacting atom, and no other metal atom has moved by over 1.6 Å, were counted. Those counts include a deeper search, from new starts and with more moves of anions, for the surface with 2 I on its Al atom and 2 F fewer and the surface without its Al atom and 3 F. Molecules' shapes and spins were searched with the learned potential OrbMol-v2. DFT relaxed the lowest one or few of each, and its own lowest is given. A lower form may exist."}, "known_errors": ["This sort missed our check against the temperatures at which chlorosilanes and TiCl₄ begin to etch fluoride powders, which tests only an order. Over 17 cases, the energy of an atom's whole removal from one flat face in r²SCAN+rVV10 put 28 of 38 like pairs (74%) in the measured order, where the mark was 75% and chance gives 50%. Those cases rest on seven slabs, and no other ligand or sort of surface was tested.", "A search with twice the effort and another seed led DFT to a form of one of the changed surfaces over 0.1 eV lower in 11 of 46 repeated cases (by up to 1.33 eV). Those repeats were made without any deeper search. On halides, slabs with 1.5 to 2.1 times the atoms changed 12 cases' energies by 0.076 eV on average (2.1% of their mean size), and by at most 0.22. VASP, on the same structures and where it found the same total moments, changed 26 cases' energies by 0.035 eV on average (1.3% of their mean size), and by at most 0.18. A finer k-mesh changed 24 cases' energies by 0.007 eV on average (0.2% of their mean size), and by at most 0.08.", "With two or more ligands on the atom, one search alone can miss a far lower form. ", "Molecules and crystals passed our check of the changes between like cases, against measured or tabulated enthalpies, which include the vibrations that these energies lack. r²SCAN+rVV10's mean errors, with their shares of the enthalpies' mean size, were 0.17 eV (5%) for 19 sublimations of halides, 0.10 eV (9%) for 13 gaseous dimers and adducts, 0.31 eV (33%) for 9 gas reactions that each exchange two to four F for Cl (half of it from InF₃ alone) and 0.33 eV (35%) for 4 reactions that form gaseous acetylacetonates. In the first two groups its values mostly lie above the enthalpies. On r²SCAN+rVV10's structures the four shares were 4, 8, 50 and 52% in HSE06-D3(BJ); 11, 10, 39 and 46% in rev-vdW-DF2; 43, 42, 41 and 53% in RPBE; 4, 5, 35 and 24% in ωB97M-V.", "Energies are electronic ones, extrapolated to no smearing, with no zero-point, thermal or entropy terms and no spin–orbit coupling. They hold for this slab and coverage, and the slab's size wasn't varied for this case.", "These are differences between minima. No barrier was calculated, nor any decomposition of the ligands, and each gas is the one written molecule, though some would condense or form larger ones."], "doubts": ["This is one patch of 1.1 nm² of one glass, whose sites differ from each other and from other patches'."], "values": [{"quantity": "energy to take up the last ligand from its acid", "definition": "[the surface with 1 I on its Al atom and 1 F fewer] + HI → [the surface with 2 I on its Al atom and 2 F fewer] + HF", "eV": {"r²SCAN+rVV10": 0.54, "HSE06-D3(BJ)": 0.21, "rev-vdW-DF2": 0.47, "RPBE": 0.47, "ωB97M-V": 0.47}, "agreement": "The 4 methods with dispersion agree on the sign, and span 0.33 eV, or 61% of r²SCAN+rVV10's value. RPBE, without dispersion, has the same sign as r²SCAN+rVV10."}, {"quantity": "energy for the atom to leave with its ligands", "definition": "[the surface with 2 I on its Al atom and 2 F fewer] → [the surface without its Al atom and 3 F] + AlFI₂", "eV": {"r²SCAN+rVV10": 3.06, "HSE06-D3(BJ)": 3.27, "rev-vdW-DF2": 2.6, "RPBE": 1.38, "ωB97M-V": 3.02}, "agreement": "The 4 methods with dispersion agree on the sign, and span 0.67 eV, or 22% of r²SCAN+rVV10's value. RPBE, without dispersion, has the same sign as r²SCAN+rVV10."}, {"quantity": "energy for the atom to leave as its plain halide", "definition": "[the starting surface] → [the surface without its Al atom and 3 F] + AlF₃", "eV": {"r²SCAN+rVV10": 3.32, "HSE06-D3(BJ)": 3.21, "rev-vdW-DF2": 2.76, "RPBE": 1.75, "ωB97M-V": 3.16}, "agreement": "The 4 methods with dispersion agree on the sign, and span 0.56 eV, or 17% of r²SCAN+rVV10's value. RPBE, without dispersion, has the same sign as r²SCAN+rVV10."}, {"quantity": "energy of the whole removal from this site", "definition": "[the starting surface] + 2 HI → [the surface without its Al atom and 3 F] + AlFI₂ + 2 HF", "eV": {"r²SCAN+rVV10": 3.96, "HSE06-D3(BJ)": 3.62, "rev-vdW-DF2": 3.45, "RPBE": 2.31, "ωB97M-V": 3.81}, "agreement": "The 4 methods with dispersion agree on the sign, and span 0.51 eV, or 13% of r²SCAN+rVV10's value. RPBE, without dispersion, has the same sign as r²SCAN+rVV10."}, {"quantity": "dimerisation energy of the product", "definition": "2 AlFI₂ → (AlFI₂)₂", "eV": {"r²SCAN+rVV10": -1.94, "HSE06-D3(BJ)": -1.87, "rev-vdW-DF2": -1.64, "RPBE": -1.23, "ωB97M-V": -1.88}, "agreement": "The 4 methods with dispersion agree on the sign, and span 0.30 eV, or 15% of r²SCAN+rVV10's value. RPBE, without dispersion, has the same sign as r²SCAN+rVV10."}, {"quantity": "energy to take up the last ligand from another reagent", "definition": "[the surface with 1 I on its Al atom and 1 F fewer] + SiI₄ → [the surface with 2 I on its Al atom and 2 F fewer] + SiFI₃", "eV": {"r²SCAN+rVV10": -0.03, "HSE06-D3(BJ)": -0.17, "rev-vdW-DF2": -0.03, "RPBE": -0.02, "ωB97M-V": -0.11}, "agreement": "The 4 methods with dispersion agree on the sign, and span 0.14 eV."}, {"quantity": "energy of the whole removal from this site by that reagent", "definition": "[the starting surface] + 2 SiI₄ → [the surface without its Al atom and 3 F] + AlFI₂ + 2 SiFI₃", "eV": {"r²SCAN+rVV10": 2.82, "HSE06-D3(BJ)": 2.87, "rev-vdW-DF2": 2.45, "RPBE": 1.34, "ωB97M-V": 2.66}, "agreement": "The 4 methods with dispersion agree on the sign, and span 0.42 eV, or 15% of r²SCAN+rVV10's value. RPBE, without dispersion, has the same sign as r²SCAN+rVV10."}], "notes": ["In the search for the surface with 2 I on its Al atom and 2 F fewer, the learned potential met a form 0.19 eV below its own lowest, in which a ligand was no longer bonded to the reacting atom, and which DFT didn't calculate. That form was passed over, so the state may be metastable."], "states": {"about": "All of these are r²SCAN+rVV10's, unless a key names another method. An atom's number is its place in the cell, and a bonded neighbour is any atom within about 1.3 times the sum of the covalent radii. A slab's gap and edges are those of the whole thin slab at its k-points, surface states and underside included, so they aren't the material's own. Where a molecule has no bound empty level, its LUMO is a state of its box. The dipole is the whole cell's, and is positive where its positive end is on top. Numbers differ from state to state. Positions are those of the reacting atom, its ligands and their bonded neighbours, or of the atoms around a vacancy, with the vacuum along +z.", "each": [{"state": "the starting surface", "formula": "Al₃₆H₆O₅₃F₈", "bonded_neighbours_Å": {"Al84": "F101 1.64, F100 1.75, O86 1.78, O87 1.80"}, "bonds_that_tie_it_to_the_surface_Å": {"Al84": [1.75, 1.78, 1.8]}, "bader_charges_e": {"Al84": 2.6}, "gap_eV": {"r²SCAN+rVV10": 4.63, "HSE06-D3(BJ)": 5.66}, "band_edges_from_the_vacuum_eV": {"r²SCAN+rVV10": {"highest_filled": -8.27, "lowest_empty": -3.63}, "HSE06-D3(BJ)": {"highest_filled": -9.13, "lowest_empty": -3.47}}, "dipole_e_Å": -1.2, "positions_Å": "Al84 7.92 0.13 15.73; O86 7.71 1.89 15.75; O87 6.61 -0.63 14.77; F100 9.49 0.29 14.96; F101 8.12 -0.68 17.14"}, {"state": "the surface with 1 I on its Al atom and 1 F fewer", "formula": "Al₃₆H₆O₅₃IF₇", "other_starts_relaxed_by_dft_lie_higher_by_eV": [0.0, 0.1, 0.19], "bonded_neighbours_Å": {"Al84": "F100 1.75, O86 1.78, O87 1.80, I103 2.46"}, "bonds_that_tie_it_to_the_surface_Å": {"Al84": [1.75, 1.78, 1.8]}, "ligands'_bonds_to_metal_atoms_Å": ["I: I103–Al84 2.46"], "rise_from_its_starting_place_Å": 0.04, "bader_charges_e": {"Al84": 2.52, "I103": -0.75}, "gap_eV": {"r²SCAN+rVV10": 3.63, "HSE06-D3(BJ)": 4.25}, "dipole_e_Å": -1.15}, {"state": "the surface with 2 I on its Al atom and 2 F fewer", "formula": "Al₃₆H₆O₅₃I₂F₆", "other_starts_relaxed_by_dft_lie_higher_by_eV": [0.0], "bonded_neighbours_Å": {"Al84": "O86 1.79, O87 1.83, I103 2.48, I102 2.54"}, "bonds_that_tie_it_to_the_surface_Å": {"Al84": [1.79, 1.83]}, "ligands'_bonds_to_metal_atoms_Å": ["I: I102–Al84 2.54", "I: I103–Al84 2.48"], "rise_from_its_starting_place_Å": 0.55, "bader_charges_e": {"Al84": 2.43, "I102": -0.72, "I103": -0.74, "sum over the ligands": -1.47}, "gap_eV": {"r²SCAN+rVV10": 3.09, "HSE06-D3(BJ)": 3.69}, "band_edges_from_the_vacuum_eV": {"r²SCAN+rVV10": {"highest_filled": -7.02, "lowest_empty": -3.92}, "HSE06-D3(BJ)": {"highest_filled": -7.45, "lowest_empty": -3.76}}, "dipole_e_Å": -1.38, "positions_Å": "Al84 7.28 0.21 16.28; O86 7.67 1.87 15.73; O87 6.51 -0.63 14.85; I102 9.66 -0.50 16.83; I103 5.69 0.24 18.17"}, {"state": "HI", "formula": "HI", "bonded_neighbours_Å": {"H1": "I2 1.61"}, "bader_charges_e": {"H1": -0.06, "I2": 0.06}}, {"state": "HF", "formula": "HF", "bonded_neighbours_Å": {"H1": "F2 0.92"}, "bader_charges_e": {"H1": 0.72, "F2": -0.72}}, {"state": "the surface without its Al atom and 3 F", "formula": "Al₃₅H₆O₅₃F₅", "other_starts_relaxed_by_dft_lie_higher_by_eV": [0.28, 0.71], "bonded_neighbours_Å": {"O84": "Al82 1.69, Al75 1.70", "Al82": "O74 1.68, O84 1.69, O53 1.78, O85 1.92", "Al72": "O74 1.68, O78 1.76, O70 1.80, O59 1.88", "O85": "Al60 1.76, Al51 1.79, Al82 1.92", "Al63": "O77 1.72, O52 1.79, O66 1.80, O48 1.81", "Al60": "O67 1.76, O85 1.76, O47 1.77, O48 1.79", "Al62": "O80 1.75, O67 1.79, O53 1.79, O69 1.83", "Al51": "O85 1.79, O38 1.80, O64 1.82, O59 1.85"}, "gap_eV": {"r²SCAN+rVV10": 4.07, "HSE06-D3(BJ)": 5.1}, "dipole_e_Å": -1.22, "positions_Å": "Al51 5.98 -0.50 11.75; Al60 8.16 1.92 12.06; Al62 6.11 3.45 13.72; Al63 11.06 1.40 13.57; Al72 7.09 -2.19 13.90; Al82 6.81 0.66 14.44; O84 8.17 1.27 15.23; O85 7.17 0.56 12.56"}, {"state": "AlFI₂", "formula": "AlI₂F", "bonded_neighbours_Å": {"Al1": "F2 1.64, I4 2.44, I3 2.44"}, "bader_charges_e": {"Al1": 2.34, "F2": -0.88, "I3": -0.73, "I4": -0.73}, "homo_lumo_gap_eV": {"r²SCAN+rVV10": 5.0, "HSE06-D3(BJ)": 5.48}, "positions_Å": "Al1 8.34 8.23 7.78; F2 9.07 8.56 6.36; I3 6.93 6.25 7.93; I4 8.72 9.75 9.65"}, {"state": "AlF₃", "formula": "AlF₃", "bonded_neighbours_Å": {"Al1": "F4 1.63, F3 1.63, F2 1.63"}, "bader_charges_e": {"Al1": 2.6, "F4": -0.87}}, {"state": "(AlFI₂)₂", "formula": "Al₂I₄F₂", "bonded_neighbours_Å": {"Al1": "F6 1.81, F2 1.81, I3 2.45, I4 2.45", "Al5": "F2 1.81, F6 1.81, I8 2.45, I7 2.45"}, "bader_charges_e": {"Al1": 2.4, "Al5": 2.4, "F6": -0.93, "I8": -0.74}}, {"state": "SiI₄", "formula": "SiI₄", "bonded_neighbours_Å": {"Si1": "I5 2.44, I3 2.44, I2 2.44, I4 2.44"}, "bader_charges_e": {"Si1": 2.04, "I5": -0.51}}, {"state": "SiFI₃", "formula": "SiI₃F", "bonded_neighbours_Å": {"Si1": "F2 1.58, I5 2.42, I3 2.42, I4 2.42"}, "bader_charges_e": {"Si1": 2.5, "F2": -0.87, "I5": -0.54}}]}, "run_times": ["r²SCAN+rVV10 relaxation in our DFT code, with the learned potential PET-MAD choosing the steps, 13 runs (99 to 103 atoms): 34 to 133 s each on 16 vCPUs (AMD EPYC, Intel Xeon, Intel Xeon 6975P-C).", "r²SCAN+rVV10 single point in our DFT code, with a search for lower electronic states, 13 runs (99 to 103 atoms): 38 to 170 s each on 16 vCPUs (AMD EPYC, Intel Xeon).", "search for low forms with the learned potential PET-MAD and D3(BJ), 7 runs (99 to 103 atoms): 1,021 to 3,803 s each on 16 vCPUs (AMD EPYC).", "search for low forms with the learned potential PET-MAD and D3(BJ) (103 atoms): 2,153 s on 32 vCPUs (Intel Xeon).", "rev-vdW-DF2 single point in our DFT code, with a search for lower electronic states, 5 runs (99 to 103 atoms): 43 to 124 s each on 16 vCPUs (AMD EPYC, Intel Xeon).", "RPBE single point in our DFT code, with a search for lower electronic states, 5 runs (99 to 103 atoms): 21 to 43 s each on 16 vCPUs (AMD EPYC).", "HSE06-D3(BJ) single point in our DFT code, with a search for lower electronic states, 2 runs (99 to 103 atoms): 13 to 14 s each on one H200.", "ωB97M-V single point in our DFT code, with a search for lower electronic states, 2 runs (99 to 103 atoms): 22 to 26 s each on one H200.", "HSE06-D3(BJ) single point in our DFT code, with a search for lower electronic states, 3 runs (99 to 103 atoms): 137 to 328 s each on 16 vCPUs (AMD EPYC, Intel Xeon).", "ωB97M-V single point in our DFT code, with a search for lower electronic states, 3 runs (99 to 103 atoms): 339 to 1,215 s each on 16 vCPUs (AMD EPYC, Intel Xeon).", "search for a molecule's low forms with the learned potential OrbMol-v2, 7 runs (2 to 7 atoms): 9 to 21 s each on 8 vCPUs (AMD EPYC, Intel Xeon).", "r²SCAN+rVV10 relaxation of a molecule in our DFT code, with the learned potential OrbMol-v2 choosing the steps, 7 runs (2 to 8 atoms): 12 to 24 s each on 16 vCPUs (AMD EPYC).", "r²SCAN+rVV10 single point of a molecule in our DFT code, with a search for lower electronic states, 6 runs (2 to 5 atoms): 29 to 56 s each on 8 vCPUs (AMD EPYC).", "rev-vdW-DF2 single point of a molecule in our DFT code, with a search for lower electronic states, 6 runs (2 to 5 atoms): 18 to 45 s each on 8 vCPUs (AMD EPYC, Intel Xeon).", "RPBE single point of a molecule in our DFT code, with a search for lower electronic states, 6 runs (2 to 5 atoms): 9 to 13 s each on 8 vCPUs (AMD EPYC).", "HSE06-D3(BJ) single point of a molecule in our DFT code, with a search for lower electronic states, 4 runs (2 to 4 atoms): 19 to 28 s each on 8 vCPUs (AMD EPYC).", "ωB97M-V single point of a molecule in our DFT code, with a search for lower electronic states, 4 runs (2 to 4 atoms): 63 to 90 s each on 8 vCPUs (AMD EPYC).", "r²SCAN+rVV10 single point of a molecule in our DFT code, with a search for lower electronic states (8 atoms): 26 s on 16 vCPUs (AMD EPYC).", "rev-vdW-DF2 single point of a molecule in our DFT code, with a search for lower electronic states (8 atoms): 25 s on 16 vCPUs (AMD EPYC).", "RPBE single point of a molecule in our DFT code, with a search for lower electronic states (8 atoms): 11 s on 16 vCPUs (AMD EPYC).", "HSE06-D3(BJ) single point of a molecule in our DFT code, with a search for lower electronic states, 3 runs (5 to 8 atoms): 11 to 17 s each on one H200.", "ωB97M-V single point of a molecule in our DFT code, with a search for lower electronic states, 3 runs (5 to 8 atoms): 18 to 24 s each on one H200."]}